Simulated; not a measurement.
{"film": "CoSi2", "face": "CoSi₂(110)", "precursor": "Co(iPr-dad)2", "co_reactants": ["SiH3Cl"], "abbreviations": {"iPr-dad": "1,4-diisopropyl-1,4-diazabutadiene, C8H16N2"}, "about": "A calculated cycle of thermal atomic layer deposition (ALD), in growth on one face of the film itself, so it says nothing of nucleation on another material. Its values are calculated, and use a measurement only where they say so. The precursor and the process may never have been tried, and volatility wasn't calculated. * marks an adsorbed species, (g) a gas and (s) a solid. Formulas show which atoms are joined, and no multiple bonds.", "caveat": "In rev-vdW-DF2's tests of this slab with Cl, CO and an adatom, a finer k-mesh than the energies' moved an energy of adsorption by up to 0.03 eV (1.8%), a wider cell (where the site was the same) by 0.02 eV (1.3%), and more held layers by 0.03 eV (1.8%), where the percentages are of those energies' mean size.", "series": ["Thermal ALD on CoSi₂(110) with SiH3Cl, in which the metal's precursor changes", "Thermal ALD on CoSi₂(110) from Co(iPr-dad)2, in which the co-reactant changes", "Thermal ALD from Co(iPr-dad)2 and SiH3Cl, in which the film or its face changes"], "conditions": "Co(iPr-dad)2 at 10 Pa for 2 s, then SiH3Cl at 100 Pa for 10 s, each followed by 5 s in vacuum.", "method": {"slab": "The slab was cut from the crystal at rev-vdW-DF2's lattice (a = 5.349 Å), and is 7.6 Å thick, with its lowest 60% of atoms held and Co and Si outermost. In rev-vdW-DF2 its surface energy is 16% above that of the lowest face that was tried, (111), at chemical potentials midway between those of the film's equilibria with its two neighbouring solids.", "dft": "Plane-wave PAW DFT in our DFT code. Each adsorbed fragment and each step was calculated alone on a slab about 11 to 14 Å wide. Learned potentials proposed poses and paths, and rev-vdW-DF2 gave the structures and the adsorbates' harmonic vibrations. r²SCAN+rVV10, optB88-vdW and RPBE are single points on those. optB88-vdW is close kin to rev-vdW-DF2, so their agreement shows little. RPBE has no dispersion, and can leave a molecule unbound on those structures, which acts as a false barrier to its landing, so its kinetics means little for bulky precursors.", "network": "The steps were listed by rule: the loss of each ligand, the scissions of small fragments, chosen transfers of H and of ligands, and the ways to volatile products. A step outside that list may be faster. A metal complex or silane that any of our cycles doses is taken only in the pose in which it lands, even where a step makes it on the face. Some have a form that is lower by 0.2 to about 2 eV, so such a step can be far too slow. A larger ligand breaks down only by the one or two routes that a rough search with the learned potential PET-MAD found easiest, and takes H in one order. That choice matters: for one Ru precursor, adding other cycles' carbon fragments cut the growth 7 to 600 times, and the precursor's own deposition thousands of times.", "rates": "Harmonic transition-state theory, on the adsorbates' own modes less a saddle's lowest, with those under 50 cm⁻¹ raised to that, and ideal gases with their full entropy. There's no tunnelling, and equivalent paths count once. Diffusion and a molecule's landing in its adsorbed state are assumed to have no barrier. An atom joins or leaves a solid, with no barrier, as a bare adatom. On a flat face a lone one usually lies well above the solid, so the last ligand may leave more easily at a real step or island. A metal atom can also do so with one of the face's O, as at a kink, and in a further run with one halogen. Either can give etching, which may or may not be real. Where DFT's layers of a compound film's own elements, or of Al or Zn, gather into islands, atoms also pass straight between those and the solids, which can speed etching as well as growth, though a step's values are a lone adatom's. Other atoms first have to leave theirs.", "simulation": "Our own mean-field rate equations, with 15 sites a nm² and nothing fitted to measurements, ran from the clean face for up to 100 cycles. Residues can go on building up for thousands, so even a growth that isn't marked as still changing may later fall, or stop. By-products never return, one with a metal, Si or B but no C or H leaves no faster than its vapour pressure in that functional allows (where it isn't also a reactant, and the calculated solids and 100 Pa of O2 can make it up; RPBE's is often many powers of ten above the others', and can give false etching), and the face keeps its structure. In a cycle, residues stay on top and block the face, and a solid that their chemical potentials favour is only noted. The precursor was also run by itself, on the steps that all its cycles on this face share, and once more with its metal's carbides, nitrides, oxides and phosphides free to grow and one atomic layer of the film within reach. Any carbon of its own can also become graphite, with no barrier, in a third such run, and in no other. In those three its own O, and its N except on a nitride, are crowded as its other fragments are. No other solid has a surface of its own, so the model can miss the growth of an oxide that ends a real window. The cycles ended sooner only where they repeated exactly, or were very slow to integrate. Any others are marked as still changing if their deposit varied by over 5% plus 0.005 atoms a nm² in the last 30, unless they swing. A swing's mean can depend on the time steps. The metal and each calculated compound of the film's two elements can grow, with no barrier to nucleation or to mixing, though a bare metal atom reaches a compound only through its pure solid, and one atomic layer of the earlier film can react in each cycle, or in the whole of a reactant's run by itself. Many windows rest on that depth. Si or B that nothing takes up stays adsorbed, so its dose limits itself by assumption. Bare foreign adatoms that are under 1e-20 a site name no solid, unless the face also holds islands of them, or bare carbon chains.", "crowding": "A fragment's binding weakens as in DFT's layers of it, or of one with the same two or more atoms other than H, and steeply beyond the densest, which a small cell can make too sharp for a large ligand. Any other, and NH3, is raised by the layer's spreading pressure times its van der Waals footprint, and if it's volatile by at most its binding. Any attraction in DFT's layers is left out, unless single atoms gather into islands. A gas with a calculated vapour pressure counts as volatile above 1e-4 Pa, a sharp switch that can itself start or stop the growth. Only this cycle's own layers lend their curves, so another cycle on this face may crowd the same fragment differently. A molecule that may lie on top of the layer takes almost no room, so one that evaporates slowly can pile up past a layer. A metal complex's saddle is raised as its reactants are, and any other by the mean of its two sides. There are no hydrogen bonds between unlike species, so NH3 and H2O are hindered too much. In 5678 of our rev-vdW-DF2 calculations of a fragment or a saddle in a layer of another, made after this rule was chosen, the mean rise was 0.52 eV, and 0.80 eV by this rule, whose mean error was 0.50 eV (77% of the rises' mean size). 40% of those layers were of O, CO, Cl or F, and 75% on pure metals. A full layer can jam, since a step's products need their whole size in it, which can give a false lack of growth. Growth can be very sensitive to those sizes: making one residue 7% smaller cut one cycle's a hundredfold, and giving fragments that differ only in H their own sizes, in place of one, moved some onsets by over 200 K, in several functionals alike. The model also assumes that H crowds only H, that bare metal atoms crowd only each other, that a co-reactant's own O, N, halogen, Si, B, Al or Zn species crowd only each other (but for O beside a halide or oxide precursor), and that all the rest crowd each other. In DFT's layers those groups do crowd each other. The assumption stands in for a real layer's defects and for reactions on top of it, so the groups' amounts can add up to more than a real face holds. One further run has a single group. Where a layer was calculated in two cells, and its lone fragment binds more strongly in the wider one than in the narrower, that gain is left out, as is any smaller repulsion."}, "checks_against_measurements": ["This model missed our pass mark against published processes (70% of each outcome right, and temperatures within 50 K, better than guessing their median and 75% in order). So did an earlier version, whose cases guided its changes. It ran at its own doses, on flat faces, and is fitted to no case, but wasn't built blind to any. Growth counted, self-limited or not, at any temperature that the paper tried, unless one foreign solid stayed favoured. The figures are rev-vdW-DF2's. Its new cases are too few for a pass. Of 6 processes that grew the metal, it grew it in 3, but all of those are just old cases with one more dose. In 6 that grew an oxide or a nitride, it grew no metal, but nothing else either. For 7 precursors, its temperatures of decomposition were a mean 219 K from the published ones (42% of the absolute temperature; +162 K with its sign), or 120 K (23%; +40 K) if their carbon can become graphite, against 85 K for guessing their median. Many of the published ones are only upper bounds, and one is disputed. On the old cases, which are no test of the changes, it grew the metal in 19 of the 24 that did (RPBE in 4, and rev-vdW-DF2 in 2 if every adsorbate crowds every other), and wrongly in 3 of the 11 that didn't. It was off by 78 K (16%; +58 K) in 18 lowest reported temperatures of growth, against 47 K for guessing, and by 267 K (50%; +255 K) in 8 of decomposition, or 126 K (24%; +37 K) with graphite, against 86 K. Temperatures outside 50 to 650 °C count as those ends, and without graphite 9 of the 15 precursors didn't decompose below 650 °C. Most of the processes that grew the metal burn the ligands of Ru, Rh or Ir, and none confirms the model's growth from a chloride, or of a silicide or an aluminide.", "The model also missed our pass mark on published processes for Co, Cu, Ni, Pt, W and four nitrides, with no silicide or aluminide among them. They were listed beforehand, but the model was then changed after runs on closely related cycles, and a few weren't calculated. In rev-vdW-DF2 it grew the metal in 13 of 15 that did (7 if every adsorbate crowds every other, and 4 in RPBE), though two of those were only a Cu precursor's own decomposition. The count stayed at 13 until more of nitrogen's steps were added, which made it 14, but that came after these results had been seen, so the gain is no test. It grew the metal in just 2 of 12 more that had been set aside as poorer tests. It grew a conducting nitride in 2 of 10 that did, and only from 450 °C. Of 28 that gave an oxide, another nitride or nothing, it wrongly grew the conductor in 11 (4 with that crowding), and nothing in 14. With O₂ or O₃ as the only co-reactant, all 12 processes of Co, Cu, Ni and W really gave oxides, but it gave the metal in 7. It was off by a mean 122 K (23% of the absolute temperature; +89 K with its sign) in 11 lowest reported temperatures of growth, most of all on the nitrides, against 79 K for guessing their median. In 11 temperatures of decomposition, many only bounds and none on Cu or Ni, it was off by 264 K (51%; +264 K), or 135 K (26%; +84 K) with graphite, against 66 K. Those figures count as 650 °C the 2 that didn't grow below that, and the 7 that didn't decompose (1 with graphite).", "Against the tabulated enthalpies of 26 whole reactions of 12 precursors (halides, carbonyls and RuO₄), for each molecule of precursor, the mean absolute error was 1.57 eV (47% of the mean size) in rev-vdW-DF2, 1.59 (47%) in r²SCAN+rVV10, 1.94 (57%) in optB88-vdW and 1.76 (52%) in RPBE. Every one was too far uphill in every method, so the methods' spread doesn't show this error. VASP repeated three of them in all but RPBE, and was a further 0.05 to 0.36 eV uphill (2% to 13% of the error). In rev-vdW-DF2, 93 differences between them of over 0.3 eV (5.1 on average) were 15% off, and 95% had the right sign. So rev-vdW-DF2 missed our pass mark (0.5 eV and 15%). For 3 that burn two precursors' ligands, the mean absolute error was 5.53 eV (8.9% of the mean size) in rev-vdW-DF2, 4.46 (7.1%) in r²SCAN+rVV10, 5.67 (9.1%) in optB88-vdW and 4.88 (7.8%) in RPBE. So rev-vdW-DF2 missed our pass mark (the same).", "Against 15 barriers of small molecules on Ru, Rh, Ir and NiAl, derived from measurements (three are those of functionals that match molecular beams, one of them RPBE), the mean absolute error was 0.41 eV (46% of the mean size) in rev-vdW-DF2, 0.50 (55%) in r²SCAN+rVV10, 0.35 (39%) in optB88-vdW and 0.16 (18%) in RPBE. On average rev-vdW-DF2 put the 7 from the gas 0.56 eV (77%) too low, the 5 splittings on the surface 0.29 eV (31%) too low and the 3 recombinations 0.28 eV (22%) too high. In rev-vdW-DF2, 29 differences between them of over 0.2 eV (0.87 on average) were 58% off, and 86% had the right sign. So rev-vdW-DF2 missed our pass mark (0.2 eV and 25%, with differences under 50% off and 85% right in sign). RPBE met it. Trends between faces are barely tested. No measured case had a halogen, a precursor or a large ligand, or was on Mo or a silicide.", "Against 9 binding energies of H, O and small molecules on Ru, Rh and Ir, derived from measurements, the mean absolute error was 0.33 eV (29% of the mean size) in rev-vdW-DF2, 0.49 (43%) in r²SCAN+rVV10, 0.33 (29%) in optB88-vdW and 0.29 (25%) in RPBE. In rev-vdW-DF2, all of them were too strong. RPBE's error is mostly that of NH₃ and two alkanes, which it binds too weakly or not at all. In rev-vdW-DF2, 7 differences between them of over 0.2 eV (0.61 on average) were 25% off, and 100% had the right sign. So rev-vdW-DF2 missed our pass mark (0.2 eV and 25%, with differences under 50% off and 85% right in sign). Trends between faces are barely tested. No measured case had a halogen, a precursor or a large ligand, or was on Mo or a compound."], "this_network": {"fragments": 95, "steps": {"with a saddle": 126, "with no saddle on their lowest proposed path": 2, "dropped, since a fragment of theirs falls apart by itself": 2}, "layers": 18}, "how_steps_are_given": "Each functional's list is the reaction energy and the barrier (electronic, in eV), and log10 of the rate constant per second at 200, 300 and 400 °C. All are for the bare face, and count from reactants that lie apart, so crowding changes them. A rate is the constant times each reactant's coverage, and a landing's is for one site at its dose's pressure. The bonds and the prefactor are rev-vdW-DF2's, and the prefactor goes with the electronic barrier at 300 °C. The lists of fastest steps rank only scissions, chosen transfers and desorption, and not additions or most other reverse steps, which may be faster.", "cycle": {"simulation": "rev-vdW-DF2's at 400 °C", "outcome": "no growth of CoSi2, with solid SiC favoured", "route": "A closed route for one unit of film, which doesn't run at any useful rate. It's pieced together from the commonest steps in any of that simulation's cycles, with a preference for taking up a co-reactant and for ordinary by-products.", "net": {"reaction": "Co(iPr-dad)2(g) + 4 SiH3Cl(g) → CoSi2(s) + 2 CH3CCH(g) + 2 SiCl2(g) + 3 C2H4(g) + 4 HCN(g) + 10 H2(g)", "electronic energy, and free energy at 200, 300 and 400 °C with each gas at 1 bar, in eV": {"rev-vdW-DF2": [14.38, 1.39, -0.91, -3.23], "r²SCAN+rVV10": [16.66, 3.67, 1.36, -0.95], "optB88-vdW": [14.42, 1.43, -0.88, -3.19], "RPBE": [11.7, -1.29, -3.59, -5.91]}, "agreement": "The functionals disagree on the sign at 300 °C, where they differ by up to 4.95 eV, or 294% of its mean size.", "by_other_methods": {"about": "Enthalpy at 298 K, partly from measurement. The gases and the solid's free atoms are in each method, in Gaussians, with rev-vdW-DF2's vibrations. The atoms condense by their elements' measured enthalpies of sublimation (CRC Handbook, 2000), and a compound forms from its elements in rev-vdW-DF2. It has no spin–orbit coupling, whose lowering of a heavy atom would put deposition further downhill. No rate or simulation uses it. Against the tabulated enthalpies of 12 reductions of gaseous halides and oxides by H₂, the mean absolute error was 0.46 eV (20% of the mean size) in ωB97M-V, 0.55 (23%) in ωB97M(2) and 0.35 (15%) in CCSD(T). So ωB97M-V missed our pass mark (0.5 eV and 15%). On the 26 reactions by which the slabs' methods were checked, the mean absolute error was 0.72 eV (21% of the mean size) in ωB97M-V, 0.85 (25%) in ωB97M(2) and 0.32 (9.4%) in CCSD(T). On the 3 that burn ligands, the mean absolute error was 1.68 eV (2.7% of the mean size) in ωB97M-V, 1.68 (2.7%) in ωB97M(2) and 0.32 (2.1%) in CCSD(T) (on the 1 that gave a value). No scored case had Rh or Ir. The double hybrid ωB97M(2) can break down on Ni and Co complexes: it gives 4.0 eV for Ni(CO)4 → Ni + 4 CO, over twice CCSD(T)'s 1.9. No scored case had Co.", "enthalpy_at_25_°C_eV": {"ωB97M-V": 12.47, "ωB97M(2)": 12.57}}}, "doses": [{"dose": "Co(iPr-dad)2", "sum": "Co(iPr-dad)2(g) + 2 Si* → CoSi2(s) + 2 CH3CCH(g) + 2 CHC(C)N* + 2 HCN(g) + 10 H2(g) + C2*", "steps": [{"step": "Co(iPr-dad)2(g) → Co(iPr-dad)2*", "rev-vdW-DF2": [-1.9, 0.0, 3.6, 3.6, 3.6], "r²SCAN+rVV10": [-2.29, 0.0, 3.6, 3.6, 3.6], "optB88-vdW": [-2.06, 0.0, 3.6, 3.6, 3.6], "RPBE": [1.47, 1.47, -23.5, -20.6, -18.5]}, {"step": "Co(iPr-dad)2* → Co(CH3CH(CH3)NCHCNCH(CH3)CH3)(iPr-dad)* + H*", "rev-vdW-DF2": [-1.77, 0.91, 7.1, 8.5, 9.5], "r²SCAN+rVV10": [-1.58, 1.43, 1.6, 4.0, 5.6], "optB88-vdW": [-1.58, 0.98, 6.4, 7.9, 9.0], "RPBE": [-1.65, 0.14, 13.0, 13.1, 13.1], "bonds_at_the_saddle": "C–H 1.54 Å", "log10_prefactor": 16.6}, {"step": "Co(CH3CH(CH3)NCHCNCH(CH3)CH3)(iPr-dad)* → Co(iPr-dad)* + CH3CH(CH3)NCHCNCH(CH3)CH3*", "rev-vdW-DF2": [-2.17, 0.87, 4.5, 5.9, 6.9], "r²SCAN+rVV10": [-2.4, 0.62, 7.2, 8.1, 8.8], "optB88-vdW": [-2.01, 1.01, 3.0, 4.7, 5.9], "RPBE": [-2.37, 1.21, 0.9, 2.9, 4.3], "bonds_at_the_saddle": "Co–N 2.30 Å", "log10_prefactor": 13.6}, {"step": "Co(iPr-dad)* → Co* + iPr-dad*", "note": "Its lowest proposed path had no saddle. Any further barrier is the height of a pose on that path over the lowest one.", "rev-vdW-DF2": [-0.3, 0.5, 8.2, 9.2, 9.9], "r²SCAN+rVV10": [-0.36, 0.62, 6.9, 8.2, 9.0], "optB88-vdW": [-0.29, 0.47, 8.5, 9.4, 10.1], "RPBE": [-0.17, 0.26, 10.8, 11.3, 11.7], "log10_prefactor": 13.6}, {"step": "iPr-dad* → CH3CH(CH3)NCHCNCH(CH3)CH3* + H*", "rev-vdW-DF2": [-0.14, 0.48, 10.1, 10.8, 11.2], "r²SCAN+rVV10": [-0.25, 0.6, 8.9, 9.7, 10.3], "optB88-vdW": [-0.13, 0.55, 9.4, 10.1, 10.7], "RPBE": [-0.34, 0.58, 9.1, 9.9, 10.5], "bonds_at_the_saddle": "C–H 1.71 Å", "log10_prefactor": 15.0}, {"step": "CH3CH(CH3)NCHCNCH(CH3)CH3* → CH3CH(CH3)NCHCNC(CH3)CH3* + H*", "times": "2", "rev-vdW-DF2": [0.36, 1.05, 3.2, 4.8, 6.0], "r²SCAN+rVV10": [0.28, 1.07, 2.9, 4.6, 5.8], "optB88-vdW": [0.42, 1.14, 2.2, 4.0, 5.3], "RPBE": [0.67, 1.29, 0.6, 2.7, 4.2], "bonds_at_the_saddle": "C–H 1.75 Å", "log10_prefactor": 14.0}, {"step": "CH3CH(CH3)NCHCNC(CH3)CH3* → CH3CH(CH2)NCHCNC(CH3)CH3* + H*", "times": "2", "rev-vdW-DF2": [0.2, 0.9, 3.9, 5.3, 6.4], "r²SCAN+rVV10": [0.03, 0.83, 4.6, 6.0, 6.9], "optB88-vdW": [0.23, 1.02, 2.6, 4.3, 5.4], "RPBE": [0.1, 1.06, 2.1, 3.9, 5.1], "bonds_at_the_saddle": "C–H 1.53 Å", "log10_prefactor": 13.3}, {"step": "CH3CH(CH2)NCHCNC(CH3)CH3* → CH3CH(CH)NCHCNC(CH3)CH3* + H*", "times": "2", "rev-vdW-DF2": [0.11, 0.52, 9.0, 9.7, 10.3], "r²SCAN+rVV10": [-0.01, 0.49, 9.4, 10.1, 10.6], "optB88-vdW": [0.17, 0.59, 8.3, 9.1, 9.8], "RPBE": [0.17, 0.52, 9.0, 9.7, 10.3], "bonds_at_the_saddle": "C–H 1.65 Å", "log10_prefactor": 14.3}, {"step": "CH3CH(CH)NCHCNC(CH3)CH3* → CH3C(CH3)NCCHN* + CH3CHCH*", "times": "2", "rev-vdW-DF2": [-0.4, 0.73, 6.2, 7.5, 8.4], "r²SCAN+rVV10": [-0.42, 0.75, 6.0, 7.3, 8.3], "optB88-vdW": [-0.39, 0.73, 6.2, 7.5, 8.4], "RPBE": [-0.58, 0.71, 6.5, 7.7, 8.6], "bonds_at_the_saddle": "C–N 2.01 Å", "log10_prefactor": 13.9}, {"step": "CH3C(CH3)NCCHN* → CH3C(CH2)NCCHN* + H*", "times": "2", "rev-vdW-DF2": [0.33, 1.02, 2.3, 4.0, 5.2], "r²SCAN+rVV10": [0.14, 1.03, 2.3, 3.9, 5.1], "optB88-vdW": [0.42, 1.04, 2.2, 3.9, 5.1], "RPBE": [0.58, 1.33, -0.9, 1.3, 2.9], "bonds_at_the_saddle": "C–H 1.63 Å", "log10_prefactor": 13.0}, {"step": "CH3C(CH2)NCCHN* → CH3C(CH)NCCHN* + H*", "times": "2", "rev-vdW-DF2": [-0.07, 0.33, 10.7, 11.2, 11.5], "r²SCAN+rVV10": [-0.11, 0.33, 10.7, 11.2, 11.5], "optB88-vdW": [-0.07, 0.36, 10.4, 10.9, 11.3], "RPBE": [-0.04, 0.36, 10.4, 10.9, 11.3], "bonds_at_the_saddle": "C–H 1.70 Å", "log10_prefactor": 14.1}, {"step": "CH3C(CH)NCCHN* → CH2C(CH)NCCHN* + H*", "times": "2", "rev-vdW-DF2": [0.41, 0.89, 3.9, 5.3, 6.3], "r²SCAN+rVV10": [0.19, 0.8, 4.9, 6.1, 7.0], "optB88-vdW": [0.47, 1.01, 2.7, 4.3, 5.4], "RPBE": [0.87, 1.25, 0.1, 2.2, 3.6], "bonds_at_the_saddle": "C–H 1.55 Å", "log10_prefactor": 13.2}, {"step": "CH2C(CH)NCCHN* → CH2C(C)NCCHN* + H*", "times": "2", "rev-vdW-DF2": [0.96, 1.51, -0.7, 1.9, 3.7], "r²SCAN+rVV10": [0.94, 1.58, -1.5, 1.2, 3.1], "optB88-vdW": [1.01, 1.55, -1.2, 1.5, 3.3], "RPBE": [1.13, 1.72, -2.9, 0.0, 2.1], "bonds_at_the_saddle": "C–H 1.76 Å", "log10_prefactor": 15.1}, {"step": "CH2C(C)NCCHN* → CHC(C)NCCHN* + H*", "times": "2", "rev-vdW-DF2": [0.22, 0.56, 8.1, 9.0, 9.6], "r²SCAN+rVV10": [0.18, 0.62, 7.5, 8.5, 9.2], "optB88-vdW": [0.23, 0.6, 7.7, 8.6, 9.3], "RPBE": [0.25, 0.61, 7.6, 8.6, 9.3], "bonds_at_the_saddle": "C–H 1.79 Å", "log10_prefactor": 13.9}, {"step": "CHC(C)NCCHN* → CHC(C)N* + CCHN*", "times": "2", "rev-vdW-DF2": [-1.05, 0.82, 5.1, 6.5, 7.5], "r²SCAN+rVV10": [-1.14, 0.89, 4.3, 5.8, 6.9], "optB88-vdW": [-1.17, 0.82, 5.0, 6.5, 7.5], "RPBE": [-1.08, 0.79, 5.4, 6.8, 7.8], "bonds_at_the_saddle": "N–C 1.81 Å", "log10_prefactor": 13.7}, {"step": "CH3CHCH* → CH3CCH* + H*", "times": "2", "rev-vdW-DF2": [0.15, 0.77, 5.6, 6.8, 7.7], "r²SCAN+rVV10": [-0.06, 0.69, 6.5, 7.5, 8.3], "optB88-vdW": [0.21, 0.85, 4.8, 6.1, 7.1], "RPBE": [0.28, 0.86, 4.7, 6.0, 7.0], "bonds_at_the_saddle": "C–H 1.42 Å", "log10_prefactor": 13.6}, {"step": "CH3CCH* → CH3CCH(g)", "times": "2", "rev-vdW-DF2": [2.52, 2.52, -8.2, -3.6, -0.5], "r²SCAN+rVV10": [2.87, 2.87, -11.9, -6.7, -3.1], "optB88-vdW": [2.44, 2.44, -7.3, -2.9, 0.1], "RPBE": [1.69, 1.69, 0.7, 3.6, 5.7], "log10_prefactor": 18.5}, {"step": "CCHN* → CHC* + N*", "times": "2", "rev-vdW-DF2": [0.66, 1.08, 2.2, 4.1, 5.5], "r²SCAN+rVV10": [0.46, 0.95, 3.6, 5.3, 6.5], "optB88-vdW": [0.61, 1.05, 2.4, 4.3, 5.7], "RPBE": [0.68, 1.17, 1.2, 3.3, 4.8], "bonds_at_the_saddle": "C–N 2.14 Å", "log10_prefactor": 13.6}, {"step": "CHC* → C2* + H*", "times": "2", "rev-vdW-DF2": [0.43, 1.29, 0.8, 3.1, 4.6], "r²SCAN+rVV10": [0.31, 1.4, -0.4, 2.0, 3.7], "optB88-vdW": [0.41, 1.31, 0.6, 2.9, 4.5], "RPBE": [0.49, 1.3, 0.7, 2.9, 4.5], "bonds_at_the_saddle": "C–H 1.61 Å", "log10_prefactor": 14.4}, {"step": "C2* → 2 C*", "rev-vdW-DF2": [0.64, 1.59, -3.5, -0.6, 1.4], "r²SCAN+rVV10": [0.49, 1.84, -6.2, -2.8, -0.5], "optB88-vdW": [0.66, 1.55, -3.1, -0.3, 1.7], "RPBE": [0.55, 1.69, -4.5, -1.5, 0.7], "bonds_at_the_saddle": "C–C 2.17 Å", "log10_prefactor": 13.3}, {"step": "C* + N* → CN*", "times": "2", "rev-vdW-DF2": [-0.33, 1.0, 2.4, 4.3, 5.5], "r²SCAN+rVV10": [-0.25, 1.32, -1.0, 1.5, 3.2], "optB88-vdW": [-0.24, 1.02, 2.3, 4.1, 5.4], "RPBE": [-0.41, 1.07, 1.7, 3.7, 5.0], "bonds_at_the_saddle": "C–N 2.11 Å", "log10_prefactor": 13.1}, {"step": "CN* + H* → HCN*", "times": "2", "rev-vdW-DF2": [-0.37, 0.52, 7.4, 8.3, 9.0], "r²SCAN+rVV10": [-0.22, 0.87, 3.7, 5.3, 6.4], "optB88-vdW": [-0.38, 0.52, 7.4, 8.3, 9.0], "RPBE": [-0.41, 0.55, 7.1, 8.1, 8.8], "bonds_at_the_saddle": "C–H 1.75 Å", "log10_prefactor": 12.9}, {"step": "HCN* → HCN(g)", "times": "2", "rev-vdW-DF2": [1.46, 1.46, 2.2, 4.8, 6.6], "r²SCAN+rVV10": [1.75, 1.75, -0.9, 2.2, 4.4], "optB88-vdW": [1.39, 1.39, 3.0, 5.4, 7.1], "RPBE": [0.78, 0.78, 9.4, 10.7, 11.7], "log10_prefactor": 17.6}, {"step": "2 H* → H2*", "times": "10", "rev-vdW-DF2": [0.13, 0.34, 10.7, 11.4, 11.8], "r²SCAN+rVV10": [0.29, 0.49, 9.2, 10.1, 10.7], "optB88-vdW": [0.09, 0.34, 10.7, 11.4, 11.8], "RPBE": [0.07, 0.31, 11.1, 11.7, 12.1], "bonds_at_the_saddle": "H–H 1.38 Å", "log10_prefactor": 14.4}, {"step": "H2* → H2(g)", "times": "10", "rev-vdW-DF2": [0.39, 0.39, 11.3, 11.8, 12.2], "r²SCAN+rVV10": [0.52, 0.52, 9.9, 10.7, 11.2], "optB88-vdW": [0.36, 0.36, 11.6, 12.1, 12.4], "RPBE": [0.22, 0.22, 13.0, 13.1, 13.1], "log10_prefactor": 15.3}, {"step": "Co* → Co(s)", "reaction_energy_eV": {"rev-vdW-DF2": 1.18, "r²SCAN+rVV10": 1.08, "optB88-vdW": 1.07, "RPBE": 1.26}}, {"step": "1/2 Co(s) + Si* → 1/2 CoSi2(s)", "times": "2", "reaction_energy_eV": {"rev-vdW-DF2": -0.68, "r²SCAN+rVV10": -0.55, "optB88-vdW": -0.61, "RPBE": -0.56}}]}, {"dose": "SiH3Cl", "sum": "2 CHC(C)N* + 4 SiH3Cl(g) + C2* → 2 SiCl2(g) + 3 C2H4(g) + 2 HCN(g) + 2 Si*", "steps": [{"step": "CHC(C)N* → CHCC* + N*", "times": "2", "rev-vdW-DF2": [0.85, 1.34, -0.4, 2.1, 3.8], "r²SCAN+rVV10": [0.73, 1.36, -0.6, 1.9, 3.7], "optB88-vdW": [0.8, 1.29, 0.2, 2.6, 4.2], "RPBE": [0.81, 1.36, -0.5, 2.0, 3.7], "bonds_at_the_saddle": "C–N 2.15 Å", "log10_prefactor": 13.9}, {"step": "SiH3Cl(g) → SiH3Cl*", "times": "4", "rev-vdW-DF2": [-0.44, 0.0, 5.0, 5.0, 4.9], "r²SCAN+rVV10": [-0.51, 0.0, 5.0, 5.0, 4.9], "optB88-vdW": [-0.49, 0.0, 5.0, 5.0, 4.9], "RPBE": [0.16, 0.16, 0.3, 0.9, 1.3]}, {"step": "CHCC* → C2* + CH*", "times": "2", "rev-vdW-DF2": [0.5, 1.64, -4.0, -1.0, 1.1], "r²SCAN+rVV10": [0.31, 1.75, -5.1, -2.0, 0.3], "optB88-vdW": [0.46, 1.6, -3.5, -0.6, 1.4], "RPBE": [0.43, 1.61, -3.6, -0.7, 1.3], "bonds_at_the_saddle": "C–C 2.26 Å", "log10_prefactor": 13.4}, {"step": "SiH3Cl* → SiH2Cl* + H*, with no saddle by assumption", "times": "4", "note": "Many starts of SiH3Cl* fell apart as they relaxed on the learned potential PET-MAD, so the simulation lets it split and rejoin with no saddle, beside any path that has one. DFT didn't test that.", "reaction_energy_eV": {"rev-vdW-DF2": -0.92, "r²SCAN+rVV10": -1.23, "optB88-vdW": -0.77, "RPBE": -0.81}}, {"step": "SiH2Cl* → SiHCl* + H*", "times": "4", "rev-vdW-DF2": [0.05, 0.11, 12.4, 12.6, 12.7], "r²SCAN+rVV10": [0.01, 0.17, 11.8, 12.1, 12.3], "optB88-vdW": [0.07, 0.11, 12.4, 12.6, 12.7], "RPBE": [0.03, 0.05, 13.0, 13.1, 13.1], "bonds_at_the_saddle": "Si–H 2.24 Å", "log10_prefactor": 13.6}, {"step": "SiHCl* → SiCl* + H*", "times": "4", "rev-vdW-DF2": [-0.46, 0.03, 13.0, 13.0, 13.0], "r²SCAN+rVV10": [-0.69, 0.0, 13.0, 13.1, 13.1], "optB88-vdW": [-0.3, 0.14, 11.8, 12.0, 12.2], "RPBE": [-0.51, 0.0, 13.0, 13.1, 13.1], "bonds_at_the_saddle": "Si–H 2.16 Å", "log10_prefactor": 13.3}, {"step": "SiCl* → Cl* + Si*", "times": "2", "rev-vdW-DF2": [0.43, 0.95, 2.8, 4.5, 5.8], "r²SCAN+rVV10": [0.47, 1.23, -0.3, 2.0, 3.6], "optB88-vdW": [0.31, 0.86, 3.8, 5.4, 6.5], "RPBE": [0.6, 1.21, 0.0, 2.2, 3.8], "bonds_at_the_saddle": "Si–Cl 2.77 Å", "log10_prefactor": 12.9}, {"step": "SiCl* + Cl* → SiCl2*", "times": "2", "rev-vdW-DF2": [0.48, 0.82, 4.3, 5.8, 6.9], "r²SCAN+rVV10": [0.7, 1.01, 2.3, 4.2, 5.5], "optB88-vdW": [0.32, 0.79, 4.6, 6.1, 7.1], "RPBE": [0.48, 0.82, 4.3, 5.8, 6.9], "bonds_at_the_saddle": "Si–Cl 2.61 Å", "log10_prefactor": 13.1}, {"step": "SiCl2* → SiCl2(g)", "times": "2", "rev-vdW-DF2": [2.17, 2.17, -5.4, -1.6, 1.0], "r²SCAN+rVV10": [2.61, 2.61, -10.1, -5.4, -2.2], "optB88-vdW": [2.15, 2.15, -5.2, -1.4, 1.2], "RPBE": [1.51, 1.51, 1.6, 4.2, 6.0], "log10_prefactor": 17.5}, {"step": "C2* + H* → CHC*", "times": "3", "rev-vdW-DF2": [-0.43, 0.86, 4.5, 6.0, 7.1], "r²SCAN+rVV10": [-0.31, 1.09, 2.0, 4.0, 5.4], "optB88-vdW": [-0.41, 0.9, 4.0, 5.7, 6.8], "RPBE": [-0.49, 0.81, 5.0, 6.4, 7.5], "bonds_at_the_saddle": "C–H 1.61 Å", "log10_prefactor": 13.6}, {"step": "CHC* + H* → C2H2*", "times": "3", "rev-vdW-DF2": [-1.01, 0.82, 4.9, 6.4, 7.4], "r²SCAN+rVV10": [-0.97, 0.94, 3.6, 5.3, 6.4], "optB88-vdW": [-1.03, 0.9, 4.0, 5.6, 6.7], "RPBE": [-1.07, 0.85, 4.6, 6.1, 7.1], "bonds_at_the_saddle": "C–H 1.60 Å", "log10_prefactor": 13.6}, {"step": "C2H2* + H* → CH2CH*", "times": "3", "rev-vdW-DF2": [-0.11, 0.61, 6.6, 7.7, 8.5], "r²SCAN+rVV10": [0.11, 0.74, 5.2, 6.6, 7.6], "optB88-vdW": [-0.18, 0.63, 6.4, 7.6, 8.4], "RPBE": [-0.22, 0.58, 6.9, 8.0, 8.8], "bonds_at_the_saddle": "C–H 1.45 Å", "log10_prefactor": 13.1}, {"step": "CH2CH* + H* → C2H4*", "times": "3", "rev-vdW-DF2": [-0.28, 0.79, 4.6, 6.1, 7.1], "r²SCAN+rVV10": [-0.17, 0.72, 5.4, 6.7, 7.6], "optB88-vdW": [-0.41, 0.9, 3.5, 5.1, 6.3], "RPBE": [-0.44, 0.85, 4.0, 5.5, 6.6], "bonds_at_the_saddle": "C–H 1.46 Å", "log10_prefactor": 13.0}, {"step": "C2H4* → C2H4(g)", "times": "3", "rev-vdW-DF2": [1.42, 1.42, 2.6, 5.1, 6.8], "r²SCAN+rVV10": [1.61, 1.61, 0.6, 3.5, 5.4], "optB88-vdW": [1.48, 1.48, 1.9, 4.5, 6.3], "RPBE": [0.85, 0.85, 8.7, 10.1, 11.1], "log10_prefactor": 17.6}, {"step": "CH* + N* → HCN*", "times": "2", "rev-vdW-DF2": [0.21, 1.21, 0.3, 2.5, 4.1], "r²SCAN+rVV10": [0.38, 1.49, -2.7, 0.0, 1.9], "optB88-vdW": [0.28, 1.2, 0.4, 2.6, 4.1], "RPBE": [0.14, 1.25, -0.2, 2.1, 3.7], "bonds_at_the_saddle": "C–N 2.18 Å", "log10_prefactor": 13.1}, {"step": "HCN* → HCN(g)", "times": "2", "values": "as above"}]}]}, "competing_reactions": {"fastest_steps_of_each_reactant_and_ligand": {"Co(iPr-dad)2*": [{"step": "Co(iPr-dad)2* → Co(CH3CH(CH3)NCHCNCH(CH3)CH3)(iPr-dad)* + H*", "values": "as above"}, {"step": "Co(iPr-dad)2* → Co(iPr-dad)2(g)", "rev-vdW-DF2": [1.9, 1.9, 4.3, 7.7, 10.0], "r²SCAN+rVV10": [2.29, 2.29, 0.1, 4.2, 7.1], "optB88-vdW": [2.06, 2.06, 2.6, 6.3, 8.8], "RPBE": [-1.47, 0.0, 13.0, 13.1, 13.1], "log10_prefactor": 24.4}, {"step": "Co(iPr-dad)2* → Co(iPr-dad)* + iPr-dad*", "rev-vdW-DF2": [-3.81, 0.89, 5.5, 7.0, 8.2], "r²SCAN+rVV10": [-3.72, 0.59, 8.6, 9.6, 10.4], "optB88-vdW": [-3.46, 0.92, 5.1, 6.8, 7.9], "RPBE": [-3.68, 0.52, 9.4, 10.3, 10.9], "bonds_at_the_saddle": "Co–N 2.42 Å", "log10_prefactor": 14.8}], "SiH3Cl*": [{"step": "SiH3Cl* → SiH3Cl(g)", "rev-vdW-DF2": [0.44, 0.44, 11.3, 11.9, 12.3], "r²SCAN+rVV10": [0.51, 0.51, 10.5, 11.3, 11.7], "optB88-vdW": [0.49, 0.49, 10.8, 11.5, 11.9], "RPBE": [-0.16, 0.0, 13.0, 13.1, 13.1], "log10_prefactor": 15.7}, {"step": "SiH3Cl* → SiH2Cl* + H*", "rev-vdW-DF2": [-0.92, 0.06, 11.6, 11.6, 11.7], "r²SCAN+rVV10": [-1.23, 0.08, 11.4, 11.5, 11.5], "optB88-vdW": [-0.77, 0.05, 11.7, 11.7, 11.8], "RPBE": [-0.81, 0.05, 11.7, 11.7, 11.8], "bonds_at_the_saddle": "Si–H 1.51 Å", "log10_prefactor": 12.2}, {"step": "SiH3Cl* → SiH3* + Cl*", "rev-vdW-DF2": [-0.94, 0.48, 7.8, 8.7, 9.3], "r²SCAN+rVV10": [-1.18, 0.43, 8.3, 9.1, 9.6], "optB88-vdW": [-0.81, 0.56, 7.0, 8.0, 8.7], "RPBE": [-0.76, 0.65, 6.0, 7.2, 8.0], "bonds_at_the_saddle": "Si–Cl 2.19 Å", "log10_prefactor": 12.9}], "iPr-dad*": [{"step": "iPr-dad* → CH3CH(CH3)NCHCNCH(CH3)CH3* + H*", "values": "as above"}, {"step": "iPr-dad* → iPr-dad(g)", "rev-vdW-DF2": [2.69, 2.69, -7.6, -2.7, 0.6], "r²SCAN+rVV10": [3.12, 3.12, -12.1, -6.5, -2.6], "optB88-vdW": [2.74, 2.74, -8.0, -3.1, 0.3], "RPBE": [0.35, 0.35, 13.0, 13.1, 13.1], "log10_prefactor": 21.0}]}, "the_precursor_alone": {"about": "One dose and purge of the precursor on the clean face at 400 °C, in rev-vdW-DF2's simulation.", "gases_given_off_less_taken_up_per_nm2": {"H2(g)": 9.2, "Co(iPr-dad)2(g)": -0.72, "HCN(g)": 0.61, "CH3CCH(g)": 0.029}, "left_on_each_nm2": {"Si*": 7.4, "Co*": 3.8, "CHC(C)N*": 2.2, "C2*": 1.1, "CHCHCH*": 0.55, "CHCC*": 0.09}, "one_of_its_routes": "Co(iPr-dad)2(g) → Co* + 4 CHC(C)N* + 14 H2(g) + 2 C2*", "steps": [{"step": "Co(iPr-dad)2(g) → Co(iPr-dad)2*", "values": "as above"}, {"step": "Co(iPr-dad)2* → Co(CH3CH(CH3)NCHCNCH(CH3)CH3)(iPr-dad)* + H*", "values": "as above"}, {"step": "Co(CH3CH(CH3)NCHCNCH(CH3)CH3)(iPr-dad)* → Co(iPr-dad)* + CH3CH(CH3)NCHCNCH(CH3)CH3*", "values": "as above"}, {"step": "Co(iPr-dad)* → Co* + iPr-dad*", "values": "as above"}, {"step": "iPr-dad* → CH3CH(CH3)NCHCNCH(CH3)CH3* + H*", "values": "as above"}, {"step": "CH3CH(CH3)NCHCNCH(CH3)CH3* → CH3CH(CH3)NCHCNC(CH3)CH3* + H*", "times": "2", "values": "as above"}, {"step": "CH3CH(CH3)NCHCNC(CH3)CH3* → CH3CH(CH2)NCHCNC(CH3)CH3* + H*", "times": "2", "values": "as above"}, {"step": "CH3CH(CH2)NCHCNC(CH3)CH3* → CH3CH(CH)NCHCNC(CH3)CH3* + H*", "times": "2", "values": "as above"}, {"step": "CH3CH(CH)NCHCNC(CH3)CH3* → CH3C(CH3)NCCHN* + CH3CHCH*", "times": "2", "values": "as above"}, {"step": "CH3C(CH3)NCCHN* → CH3C(CH2)NCCHN* + H*", "times": "2", "values": "as above"}, {"step": "CH3C(CH2)NCCHN* → CH3C(CH)NCCHN* + H*", "times": "2", "values": "as above"}, {"step": "CH3C(CH)NCCHN* → CH2C(CH)NCCHN* + H*", "times": "2", "values": "as above"}, {"step": "CH2C(CH)NCCHN* → CH2C(C)NCCHN* + H*", "times": "2", "values": "as above"}, {"step": "CH2C(C)NCCHN* → CHC(C)NCCHN* + H*", "times": "2", "values": "as above"}, {"step": "CHC(C)NCCHN* → CHC(C)N* + CCHN*", "times": "2", "values": "as above"}, {"step": "CH3CHCH* → CH3CCH* + H*", "times": "2", "values": "as above"}, {"step": "CH3CCH* → CH3CC* + H*", "times": "2", "rev-vdW-DF2": [0.93, 1.73, -3.1, -0.2, 1.9], "r²SCAN+rVV10": [0.89, 1.82, -4.1, -1.0, 1.2], "optB88-vdW": [0.94, 1.83, -4.2, -1.1, 1.1], "RPBE": [0.95, 1.79, -3.7, -0.7, 1.5], "bonds_at_the_saddle": "C–H 1.59 Å", "log10_prefactor": 15.1}, {"step": "CH3CC* → CH2CC* + H*", "times": "2", "rev-vdW-DF2": [0.35, 1.19, 1.0, 3.0, 4.4], "r²SCAN+rVV10": [0.24, 1.26, 0.3, 2.4, 3.9], "optB88-vdW": [0.32, 1.32, -0.4, 1.8, 3.3], "RPBE": [0.42, 1.41, -1.3, 1.1, 2.7], "bonds_at_the_saddle": "C–H 1.70 Å", "log10_prefactor": 13.4}, {"step": "CH2CC* → CHCC* + H*", "times": "2", "rev-vdW-DF2": [0.01, 0.68, 7.3, 8.4, 9.1], "r²SCAN+rVV10": [-0.14, 0.66, 7.5, 8.5, 9.2], "optB88-vdW": [0.11, 0.8, 6.1, 7.3, 8.2], "RPBE": [0.23, 0.86, 5.4, 6.8, 7.7], "bonds_at_the_saddle": "C–H 1.61 Å", "log10_prefactor": 14.4}, {"step": "CCHN* → CHC* + N*", "times": "2", "values": "as above"}, {"step": "CHCC* + N* → CHC(C)N*", "times": "2", "rev-vdW-DF2": [-0.85, 0.5, 7.3, 8.2, 8.9], "r²SCAN+rVV10": [-0.73, 0.63, 5.9, 7.0, 7.8], "optB88-vdW": [-0.8, 0.48, 7.5, 8.3, 9.0], "RPBE": [-0.81, 0.54, 6.8, 7.8, 8.5], "bonds_at_the_saddle": "C–N 2.15 Å", "log10_prefactor": 12.6}, {"step": "CHC* → C2* + H*", "times": "2", "values": "as above"}, {"step": "2 H* → H2*", "times": "14", "values": "as above"}, {"step": "H2* → H2(g)", "times": "14", "values": "as above"}]}, "by_thermodynamics": {"about": "Each reactant's most favourable overall reaction by itself or with the film, whatever its rate, among the calculated solids and this network's gases, by rev-vdW-DF2's free energy at 300 °C.", "Co(iPr-dad)2": {"reaction": "20 CoSi2(s) + Co(iPr-dad)2(g) → Si3N4(s) + 21 CoSi(s) + 16 SiC(s) + 16 H2(g)", "electronic energy, and free energy at 200, 300 and 400 °C with each gas at 1 bar, in eV": {"rev-vdW-DF2": [-11.23, -21.73, -23.21, -24.68], "r²SCAN+rVV10": [-10.96, -21.47, -22.94, -24.41], "optB88-vdW": [-12.04, -22.54, -24.02, -25.49], "RPBE": [-5.83, -16.33, -17.81, -19.28]}, "agreement": "The functionals agree on the sign at 300 °C, where they differ by up to 6.21 eV, or 28% of its mean size."}, "SiH3Cl": {"reaction": "SiH3Cl(g) → 3/4 Si(s) + 1/4 SiCl4(g) + 3/2 H2(g)", "electronic energy, and free energy at 200, 300 and 400 °C with each gas at 1 bar, in eV": {"rev-vdW-DF2": [-0.21, -0.53, -0.59, -0.65], "r²SCAN+rVV10": [-0.18, -0.5, -0.56, -0.62], "optB88-vdW": [-0.17, -0.5, -0.56, -0.62], "RPBE": [-0.01, -0.33, -0.39, -0.45]}, "agreement": "The functionals agree on the sign at 300 °C, where they differ by up to 0.20 eV, or 38% of its mean size."}}, "decomposition_in_the_gas": {"method": "Single points in Gaussian bases in our DFT code, on PBE0-D3(BJ) structures, for the single steps that a search with the learned potential OrbMol-v2 found likeliest. Saddles have transition-state theory's rates, and bonds that break without one a ceiling, from rejoining at every collision. The rates are for 10 Pa of the vapour in 100 Pa of N2, and are forward ones alone, so less is lost where the products rejoin. Surfaces, chains and routes of several steps aren't counted, and can be far faster. Against 5 measured rates of silanes' and aluminium alkyls' eliminations at high pressure, the rates were off by a mean factor of 18.1 in ωB97M-V, 19.8 in PBE0-D3(BJ) and 86.0 in r²SCAN-D4. As free-energy barriers, in ωB97M-V, 8 differences between them of over 0.2 eV (0.68 on average) were 29% off, and 100% had the right sign. So ωB97M-V missed our pass mark (tenfold, with differences under 50% off and 85% right in sign). No transition metal's rate was checked, nor the slowing at low pressure. These rates aren't in the simulation.", "Co(iPr-dad)2": {"fastest_at_400_°C": "Co(iPr-dad)2 → Co(CH3CH(CH3)NCHCHNCHCH3)(iPr-dad) + CH3", "doubts": ["The total lacks Co(iPr-dad)2 → Co(CH3CH(CH3)NCHCHNH)(iPr-dad) + CH3CHCH2, which has no rate but may be faster."], "log10 of a ceiling on the calculated channels' forward rate per second at 200, 300 and 400 °C": {"ωB97M-V": [-4.6, -0.4, 2.6], "PBE0-D3(BJ)": [-3.8, 0.3, 3.2], "r²SCAN-D4": [-2.3, 1.6, 4.3], "ωB97M(2)": [-4.8, -0.5, 2.5]}}, "SiH3Cl": {"fastest_at_400_°C": "SiH3Cl → SiHCl + H2", "log10 of the calculated channels' forward rate per second at 200, 300 and 400 °C": {"ωB97M-V": [-16.1, -11.2, -7.7], "PBE0-D3(BJ)": [-14.9, -10.2, -6.9], "r²SCAN-D4": [-14.4, -9.8, -6.6], "ωB97M(2)": [-17.2, -12.1, -8.5], "CCSD(T)": [-16.5, -11.5, -8.0]}}}}, "simulated_growth": {"about": "Simulated every 25 °C. Growth is the metal's atoms a nm² in the last cycle, and counts from 0.15. It's unlimited, as in chemical vapour deposition, if it's over 30 or if a dose of the precursor by itself still deposits over a quarter as much after 200 to 1,900 s of it, on the shared steps, which lack any traps or routes that this cycle's add. That deposit may then still be changing, by tenfold or more. What one reactant deposits otherwise is named at about that share, and etching is a net loss of the metal. Such rates assume an endless supply of gas. Self-limited growth needn't be saturated, since the cycle may clear the residues that stop a reactant by itself. A window is where growth is self-limited, the metal's share of the deposit is within 9 at.% of the film's, the precursor doesn't go on depositing with its residues, and no foreign solid is named. One is named only if it's favoured at the end of every dose (in unlimited growth, of the precursor's), among the elements and the incomplete set of compounds, nearly all binary, that were calculated. The face also has to hold over one atom a nm² of each of its foreign elements, even if only in whole ligands, so a solid may be favoured within a window too. Of several, the one that gains most for each of its atoms is named, though another may be more stable. All four functionals put every checked deposition from a halide, a carbonyl or RuO4 too far uphill, by about half of its enthalpy's mean size, so a lack of growth, or etching, may be false even where they agree.", "doubt": "The precursor's carbon has no sink in the model's main runs, so any that stays shuts the face, and limits the growth by assumption. A lack of deposition by the precursor alone, or a window's upper end, is therefore no sign that it's stable. In the other limit, if its carbon can also become graphite with no barrier, which may be too easy, the precursor alone first goes on depositing at 500 °C in rev-vdW-DF2. Only bare C atoms and chains become graphite, so any other fragments can jam the face, and delay that by over 100 K. Near or below the simulated amounts of SiCl*, DFT's layers rebuild the face or react, so their saturation is unsure, and a real face may go on reacting.", "rev-vdW-DF2": {"outcomes": {"50 to 75 °C": "no growth of CoSi2, with solid Si3N4 favoured", "100 °C": "no growth of CoSi2, with solid C favoured", "125 to 650 °C": "no growth of CoSi2, with solid SiC favoured"}, "°C": [100, 150, 200, 250, 300, 350, 400], "Co in a cycle": [0, 0, 0, 0, 0, 0, 0], "Si in a cycle": [0, 0, 0, 0, 0, 0, 0], "Co from the precursor alone, with no sink for its carbon": [0, 0, 0, 0, 0, 0, 0], "Co from the precursor alone, if its residues can form solids, and its carbon graphite, with no barrier": [0, 0, 0, 0, 0, 0, 0], "still_changing_in_the_last_cycle": "100 °C", "C left in broken ligands by its first dose": [16, 15, 14, 12, 12, 10, 11], "at_400_°C_where_the_cycles_give_no_growth": {"left_on_each_nm2": {"Si*": 16, "CHCC*": 1.9, "CHC(C)N*": 1.5, "C2*": 0.69}, "most_limiting_step": "The face is still slowly filling with C, of which the doses remove less than they bring."}}, "r²SCAN+rVV10": {"outcomes": {"50 to 175 °C": "no growth of CoSi2, with solid Si3N4 favoured", "200 °C": "no growth of CoSi2, with solid C favoured", "225 to 375 °C": "no growth of CoSi2, with solid Si3N4 favoured", "400 to 650 °C": "no growth of CoSi2, with solid SiC favoured"}, "°C": [100, 150, 200, 250, 300, 350, 400], "Co in a cycle": [0, 0, 0, 0, 0, 0, 0], "Si in a cycle": [0, 0, 0, 0, 0, 0, 0], "Co from the precursor alone, with no sink for its carbon": [0, 0, 0, 0, 0, 0, 0], "Co from the precursor alone, if its residues can form solids, and its carbon graphite, with no barrier": [0, 0, 0, 0, 0, 0, 0], "C left in broken ligands by its first dose": [15, 15, 15, 13, 12, 12, 11], "at_400_°C_where_the_cycles_give_no_growth": {"left_on_each_nm2": {"Si*": 16, "CHC(C)N*": 2.4, "C2*": 1.1, "CHCHCH*": 0.44}, "most_limiting_step": "The face is still slowly filling with C, of which the doses remove less than they bring."}}, "optB88-vdW": {"outcomes": {"50 to 100 °C": "no growth of CoSi2, with solid Si3N4 favoured", "125 to 650 °C": "no growth of CoSi2, with solid SiC favoured"}, "°C": [100, 150, 200, 250, 300, 350, 400], "Co in a cycle": [0, 0, 0, 0, 0, 0, 0], "Si in a cycle": [0, 0, 0, 0, 0, 0, 0], "Co from the precursor alone, with no sink for its carbon": [0, 0, 0, 0, 0, 0, 0], "Co from the precursor alone, if its residues can form solids, and its carbon graphite, with no barrier": [0, 0, 0, 0, 0, 0, 0.007], "C left in broken ligands by its first dose": [15, 15, 15, 12, 11, 9.9, 11], "at_400_°C_where_the_cycles_give_no_growth": {"left_on_each_nm2": {"Si*": 15, "CHC(C)N*": 2.1, "CHCC*": 1.1, "C2*": 0.83}, "most_limiting_step": "The face is still slowly filling with C, of which the doses remove less than they bring."}}, "RPBE": {"outcomes": {"50 to 650 °C": "no growth of CoSi2"}, "°C": [100, 150, 200, 250, 300, 350, 400], "Co in a cycle": [0, 0, 0, 0, 0, 0, 0], "Si in a cycle": [0.0077, 0.0078, 0, 0, 0, 0, 0], "Co from the precursor alone, with no sink for its carbon": [0, 0, 0, 0, 0, 0, "etches all within reach"], "Co from the precursor alone, if its residues can form solids, and its carbon graphite, with no barrier": [0, 0, 0, 0, 0, 0, 0], "still_changing_in_the_last_cycle": "100 and 150 °C", "C left in broken ligands by its first dose": [0, 0, 0, 0, 0, 0, 0], "at_400_°C_where_the_cycles_give_no_growth": {"left_on_each_nm2": {"Si*": 15}}}, "rev-vdW-DF2, if every adsorbate crowds every other": {"50 to 75 °C": "no growth of CoSi2", "100 to 200 °C": "no growth of CoSi2, with solid Si3N4 favoured", "225 °C": "no growth of CoSi2, with solid SiC favoured", "250 to 650 °C": "no growth of CoSi2"}, "rev-vdW-DF2, if a metal atom can join or leave the film with one halogen, as at a kink": {"50 to 75 °C": "no growth of CoSi2, with solid Si3N4 favoured", "100 °C": "no growth of CoSi2, with solid C favoured", "125 to 650 °C": "no growth of CoSi2, with solid SiC favoured"}}, "one_simulated_cycle": {"about": "Cycle 100 of rev-vdW-DF2's simulation at 400 °C, on each nm². Only the largest amounts are given.", "doses": [{"dose": "Co(iPr-dad)2", "gases_given_off_less_taken_up": {"H2(g)": 0.0075}, "left_after_its_purge": {"Si*": 16, "CHCC*": 1.9, "CHC(C)N*": 1.5, "C2*": 0.69, "CHCHCH*": 0.42}, "change_in_solids": {}}, {"dose": "SiH3Cl", "gases_given_off_less_taken_up": {}, "left_after_its_purge": {"Si*": 16, "CHCC*": 1.9, "CHC(C)N*": 1.5, "C2*": 0.69, "CHCHCH*": 0.42}, "change_in_solids": {}}]}, "simulated_window_up_to_400_°C": {"rev-vdW-DF2": "none", "r²SCAN+rVV10": "none", "optB88-vdW": "none", "RPBE": "none", "agreement": "No functional has one.", "rev-vdW-DF2, if every adsorbate crowds every other": "none", "rev-vdW-DF2, if a metal atom can join or leave the film with one halogen, as at a kink": "none"}}